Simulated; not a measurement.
{"material": "A free film of polar orthorhombic (Pca2₁) ZrO2 with (100) faces, 6 layers of cations thick, in a 1×2 cell, at its crystal's own lattice, bare, doped with 1 × (1 Ba for Zr and 1 O vacancy) in the cell", "series": ["A free film of polar orthorhombic (Pca2₁) ZrO2 with (100) faces, 6 layers of cations thick, in a 1×2 cell, at its crystal's own lattice, bare, doped with 1 × (a dopant's neutral group) in the cell. What changes is the dopant.", "A free film of ZrO2, 6 layers of cations thick, with 4 in each, at its crystal's own lattice, doped with 1 × (1 Ba for Zr and 1 O vacancy) in the cell. What changes is the phase and its face.", "A free film of a compound in the phase polar orthorhombic (Pca2₁) with (100) faces, 6 layers of cations thick, in a 1×2 cell, at its crystal's own lattice, bare, doped with 1 × (1 Ba for the host's cation and 1 O vacancy) in the cell. What changes is the compound."], "method": "Plane-wave PAW DFT in VASP 6.6.1, with static nuclei and a 600 eV cutoff, on a neutral periodic film of Zr23BaO47 with 14 Å of vacuum and a dipole correction. It was cut from the crystal's r²SCAN+rVV10 structure (indexed on a cell of 5.273, 5.062 and 5.085 Å at 90.0°, 90.0° and 90.0°), with a face of 5.062 × 10.169 Å at 90.0°. Energies are on a 2×1 k-mesh that is shifted off Γ. Levels are on a 2×1 one with Γ, which can miss a band's edge, and so are HSE06's energies, as differences from r²SCAN+rVV10's. One-shot HSE06 is HSE06's energy and levels on r²SCAN+rVV10's orbitals, without self-consistency. There is no vibrational energy, substrate or electrode. The cell has 24 cation sites, 4 in each layer, so the dopants aren't dilute. At each depth the learned potential PET-MAD, with an electrostatic term of ours, searched their sites and surroundings, from the undoped film's r²SCAN+rVV10 structure. The dopants stay in the named layers of cations, or for an anion beside them, and anything that only balances their charge may lie about a layer further. The middle is only 2 layers under a face's, so it isn't the bulk. It is both central layers, which dopants may share, so the sign of the vacuum's step there can depend on which the search took. r²SCAN+rVV10 relaxed the lowest few, with every atom free and steps from PET-MAD, and the other functionals' values are single points on the lowest that keeps the phase, or failing that the lowest. For the solution energy the undoped film takes up 1 cation of rock-salt BaO and gives off 1 cation of monoclinic ZrO2. By our own mark, a doped film keeps its phase if the bonds of the half of its cations that lie furthest from the dopants are, as vectors, within 0.16 Å of the undoped film's on average.", "known_errors": ["r²SCAN+rVV10's segregation energies, against 4 estimated from annealed surfaces (Y in ZrO2 and Al2O3, Ca in MgO and Mg in Al2O3): 143% off on average (our mark is 50%), and 3 are too large in size; 4 of 4 have the right sign. This missed our marks. Their trends across dopants, and the solution energies, are unchecked.", "The crystals' ionisation energies in HSE06, one-shot or self-consistent, against 9 from photoemission on oxides and GaN: 7% off on average (our mark is 10%), and 3 are too large in size; the changes between them are 71% off (mark 50%), and 24 of 27 go the right way. This missed our marks.", "A search with twice the effort, from another seed, found a lower form, by over 0.05 eV a cell, in 3 of 35 of the dopants' depths that keep their phase. The largest gain was 1.05 eV a cell, or 70% of their mean solution energy.", "In PBEsol, Quantum ESPRESSO's energies for each area differ from VASP's by 1.1% on average, in 82 of our bare films.", "On average over the 319 of our bare ZrO2 films that had both, one-shot HSE06 differs from self-consistent HSE06 by 0.2% in the energy for each area, +0.05 eV (+0.6%) in the ionisation energy and +0.12 eV (+2.4%) in the gap.", "A dopant's own empty level may be further off. One-shot gaps are wider than self-consistent ones by 10% in TiO2, 32% in CeO2, and within 5% of them in our other compounds that had both.", "A doped film often has several nearly tied forms, and which is lowest can change the vacuum's step by 1 eV, or as much as its whole size."], "doubts": ["Some of these results are doubtful; see the notes after them."], "thickness_at_the_crystal's_density_nm": 1.58, "segregation_energy_eV_per_Ba": {"about": "The film's energy with the dopants there, over that with them in its middle.", "in the top layer": {"r²SCAN+rVV10": -2.677, "r²SCAN": -2.597, "PBEsol": -2.459, "LDA": -2.693, "one-shot HSE06": -2.669, "methods_agree_on_the_sign": "yes"}, "in the second layer": {"r²SCAN+rVV10": -0.614, "r²SCAN": -0.636, "PBEsol": -0.778, "LDA": -0.855, "one-shot HSE06": -0.873, "methods_agree_on_the_sign": "yes"}}, "about_the_edges": "Against the vacuum beside each face. The film's own edges are its last filled and first empty levels, wherever in the film they lie.", "the_undoped_film's_own_edges_eV": {"r²SCAN+rVV10": {"top": {"ionisation_energy": 7.57, "electron_affinity": 3.57}, "bottom": {"ionisation_energy": 7.57, "electron_affinity": 3.57}, "gap": 4.01}, "one-shot HSE06": {"top": {"ionisation_energy": 8.34, "electron_affinity": 3.12}, "bottom": {"ionisation_energy": 8.34, "electron_affinity": 3.12}, "gap": 5.21}}, "about_the_sites": "Coordinations are Hoppe's effective ones, with their weighted bond lengths, and charges are Bader's. A vacancy's place is the undoped film's O site that is left over when the others are paired with the doped film's anions. Those often move so that two or more sites share the vacancy, and another of them, a few Å away, could then as well have been given.", "with_the_dopants": {"in the top layer": {"search": "PET-MAD relaxed 578 starts, of which 159 left the phase, and r²SCAN+rVV10 relaxed 4. Of PET-MAD's starts, 6 came from the forms that like dopants or hosts take. The others ended -0.19 (out of the phase), +0.00 and +0.00 eV from this one.", "r²SCAN+rVV10_change_in_the_bonds_far_from_them_A": 0.02, "that_change_in_each_layer_from_the_top_A": [0.69, 0.25, 0.07, 0.03, 0.02, 0.01], "solution_energy_eV_per_Ba": {"r²SCAN+rVV10": -1.162, "r²SCAN": -1.079, "PBEsol": -1.21, "LDA": -1.478, "one-shot HSE06": -1.124, "methods_agree_on_the_sign": "yes"}, "change_from_the_undoped_film_in_the_top's_vacuum_over_the_bottom's_eV": {"r²SCAN+rVV10": -1.75, "r²SCAN": -1.75, "PBEsol": -1.67, "LDA": -1.67}, "the_film's_own_edges_eV": {"r²SCAN+rVV10": {"top": {"ionisation_energy": 5.84, "electron_affinity": 2.04}, "bottom": {"ionisation_energy": 7.58, "electron_affinity": 3.78}, "gap": 3.8}, "one-shot HSE06": {"top": {"ionisation_energy": 6.61, "electron_affinity": 1.79}, "bottom": {"ionisation_energy": 8.35, "electron_affinity": 3.53}, "gap": 4.82}}, "r²SCAN+rVV10_sites": [{"what": "Ba", "depth_under_the_top_layer_A": -0.72, "coordination": 4.3, "bond_A": 2.62, "bader_charge_e": 1.61}, {"what": "O vacancy", "depth_under_the_top_layer_A": -0.99, "distances_to_those_before_A": [1.98]}]}, "in the second layer": {"search": "PET-MAD relaxed 688 starts, of which 199 left the phase, and r²SCAN+rVV10 relaxed 1. Of PET-MAD's starts, 11 came from the forms that like dopants or hosts take.", "r²SCAN+rVV10_change_in_the_bonds_far_from_them_A": 0.03, "that_change_in_each_layer_from_the_top_A": [0.65, 0.61, 0.17, 0.04, 0.02, 0.01], "solution_energy_eV_per_Ba": {"r²SCAN+rVV10": 0.901, "r²SCAN": 0.883, "PBEsol": 0.471, "LDA": 0.36, "one-shot HSE06": 0.671, "methods_agree_on_the_sign": "yes"}, "change_from_the_undoped_film_in_the_top's_vacuum_over_the_bottom's_eV": {"r²SCAN+rVV10": 0.0, "r²SCAN": 0.0, "PBEsol": -0.03, "LDA": -0.02}, "the_film's_own_edges_eV": {"r²SCAN+rVV10": {"top": {"ionisation_energy": 7.59, "electron_affinity": 3.57}, "bottom": {"ionisation_energy": 7.58, "electron_affinity": 3.56}, "gap": 4.02}, "one-shot HSE06": {"top": {"ionisation_energy": 8.35, "electron_affinity": 3.12}, "bottom": {"ionisation_energy": 8.35, "electron_affinity": 3.12}, "gap": 5.23}}, "r²SCAN+rVV10_sites": [{"what": "Ba", "depth_under_the_top_layer_A": 2.33, "coordination": 6.9, "bond_A": 2.62, "bader_charge_e": 1.55}, {"what": "O vacancy", "depth_under_the_top_layer_A": 1.91, "distances_to_those_before_A": [1.51]}]}, "in the middle": {"search": "PET-MAD relaxed 581 starts, of which 358 left the phase, and r²SCAN+rVV10 relaxed 4. Of PET-MAD's starts, 9 came from the forms that like dopants or hosts take. The others ended -0.02 (out of the phase), +0.00 and +0.08 eV from this one.", "r²SCAN+rVV10_change_in_the_bonds_far_from_them_A": 0.07, "that_change_in_each_layer_from_the_top_A": [0.03, 0.06, 0.14, 0.45, 0.28, 0.15], "solution_energy_eV_per_Ba": {"r²SCAN+rVV10": 1.516, "r²SCAN": 1.518, "PBEsol": 1.249, "LDA": 1.216, "one-shot HSE06": 1.545, "methods_agree_on_the_sign": "yes"}, "change_from_the_undoped_film_in_the_top's_vacuum_over_the_bottom's_eV": {"r²SCAN+rVV10": 0.82, "r²SCAN": 0.81, "PBEsol": 0.74, "LDA": 0.75}, "the_film's_own_edges_eV": {"r²SCAN+rVV10": {"top": {"ionisation_energy": 7.57, "electron_affinity": 4.3}, "bottom": {"ionisation_energy": 6.75, "electron_affinity": 3.47}, "gap": 3.28}, "one-shot HSE06": {"top": {"ionisation_energy": 8.34, "electron_affinity": 3.85}, "bottom": {"ionisation_energy": 7.52, "electron_affinity": 3.03}, "gap": 4.49}}, "r²SCAN+rVV10_sites": [{"what": "Ba", "depth_under_the_top_layer_A": 8.16, "coordination": 7.0, "bond_A": 2.61, "bader_charge_e": 1.53}, {"what": "O vacancy", "depth_under_the_top_layer_A": 8.8, "distances_to_those_before_A": [1.63]}]}}, "r²SCAN+rVV10_structure_with_the_dopants_in_the_top_layer": {"cell_A": [[5.062, 0.0, 0.0], [0.0, 10.169, 0.0], [0.0, 0.0, 29.3]], "fractional_positions": {"O": "0.7740 0.7247 0.7610; 0.4093 0.9662 0.7606; 0.0626 0.2699 0.7593; 0.9149 0.0297 0.7053; 0.5259 0.2312 0.6971; 0.0267 0.5060 0.6907; 0.4532 0.7435 0.6812; 0.5393 0.4806 0.6779; 0.4436 0.9969 0.6717; 0.9450 0.7885 0.6656; 0.0164 0.2552 0.6650; 0.0437 0.0331 0.6100; 0.0666 0.5529 0.6075; 0.5321 0.2509 0.6020; 0.5506 0.7461 0.5935; 0.5342 0.4986 0.5867; 0.5259 0.9982 0.5849; 0.0597 0.2984 0.5747; 0.0690 0.7939 0.5693; 0.9443 0.0481 0.5208; 0.9443 0.5444 0.5195; 0.4723 0.2496 0.5088; 0.4724 0.7503 0.5043; 0.4741 0.4993 0.4953; 0.4733 0.9995 0.4948; 0.9461 0.2949 0.4827; 0.9446 0.7962 0.4806; 0.0579 0.0439 0.4297; 0.0625 0.5437 0.4294; 0.5317 0.2500 0.4180; 0.5362 0.7499 0.4158; 0.5333 0.4994 0.4034; 0.5302 0.9995 0.4028; 0.0571 0.2915 0.3923; 0.0601 0.7912 0.3909; 0.9608 0.0341 0.3378; 0.9611 0.5339 0.3377; 0.4843 0.2492 0.3291; 0.4835 0.7492 0.3278; 0.4850 0.4983 0.3088; 0.4854 0.9979 0.3083; 0.9667 0.2771 0.3019; 0.9653 0.7775 0.3008; 0.0060 0.0105 0.2449; 0.0053 0.5094 0.2449; 0.4970 0.2467 0.2400; 0.4964 0.7457 0.2390", "Ba": "0.2454 0.6416 0.7530", "Zr": "0.2468 0.1122 0.7268; 0.6854 0.8689 0.7203; 0.8252 0.3530 0.7137; 0.7435 0.6245 0.6435; 0.7264 0.1120 0.6405; 0.2674 0.3956 0.6342; 0.2619 0.8604 0.6290; 0.2596 0.1263 0.5534; 0.2747 0.6222 0.5486; 0.7418 0.3733 0.5422; 0.7390 0.8736 0.5402; 0.7395 0.1240 0.4612; 0.7412 0.6241 0.4598; 0.2661 0.3732 0.4513; 0.2702 0.8736 0.4501; 0.2625 0.1252 0.3697; 0.2662 0.6247 0.3690; 0.7434 0.3738 0.3608; 0.7424 0.8732 0.3603; 0.7467 0.1275 0.2766; 0.7455 0.6276 0.2761; 0.2594 0.3723 0.2717; 0.2607 0.8719 0.2711"}}, "notes_on_the_results": {"doubts": ["The film with the dopants in the top layer is only metastable. Another, in which the bonds far from them change by 0.50 Å, lies 0.19 eV a cell lower in r²SCAN+rVV10. No barrier towards the lower film was calculated, so this one may only rest on a shoulder on the way there.", "With the host's own atoms put back, the film with the dopants in the second layer relaxes in PET-MAD to 0.53 eV over the undoped film, so its values probably include a lasting rearrangement of the host.", "The undoped film may have such a lower form too, whether or not its own record has found one, so this doesn't show that the dopants cause it."]}, "run_times": ["a crystal's r²SCAN+rVV10 relaxation in VASP, with steps from PET-MAD, 2 runs (12 atoms): 274 to 1,361 s each on 16 vCPUs (AMD EPYC).", "a search of the faces with the learned potential PET-MAD, 4 runs (36 to 72 atoms): 157 to 364 s each on 16 vCPUs (AMD EPYC, Intel Xeon).", "a film's r²SCAN+rVV10 relaxation in VASP, with steps from PET-MAD, 13 runs (36 to 72 atoms): 689 to 2,515 s each on 16 vCPUs (AMD EPYC, Intel Xeon).", "a search of the dopants' sites with the learned potential PET-MAD, 12 runs (71 atoms): 259 to 545 s each on 32 vCPUs (AMD EPYC, Intel Xeon).", "a search of the dopants' sites with the learned potential PET-MAD, 5 runs (71 atoms): 34 to 126 s each on 8 vCPUs (AMD EPYC, Intel Xeon).", "a film's single points in VASP, in r²SCAN+rVV10, r²SCAN, PBEsol and the LDA, with Bader's charges by critic2, 4 runs (71 to 72 atoms): 1,778 to 2,411 s each on 16 vCPUs (AMD EPYC).", "a film's one-shot HSE06 single point in VASP, after one in r²SCAN+rVV10, 4 runs (71 to 72 atoms): 652 to 1,255 s each on 16 vCPUs (AMD EPYC).", "a crystal's single points in VASP, in r²SCAN+rVV10, r²SCAN, PBEsol and the LDA, with Bader's charges by critic2, 2 runs (2 to 24 atoms): 71 to 497 s each on 8 vCPUs (AMD EPYC).", "a crystal's one-shot HSE06 single point in VASP, after one in r²SCAN+rVV10 (24 atoms): 267 s on 16 vCPUs (AMD EPYC).", "a crystal's r²SCAN+rVV10 relaxation in VASP, with steps from PET-MAD (2 atoms): 98 s on 8 vCPUs (AMD EPYC).", "a crystal's one-shot HSE06 single point in VASP, after one in r²SCAN+rVV10, 2 runs (2 to 12 atoms): 39 to 197 s each on 8 vCPUs (AMD EPYC).", "a crystal's single points in VASP, in r²SCAN+rVV10, r²SCAN, PBEsol and the LDA, with Bader's charges by critic2 (12 atoms): 179 s on 16 vCPUs (AMD EPYC)."]}